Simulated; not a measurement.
{"formula": "C12H8Br2CoN4", "space_group": "Pnnm", "property": "refractive index and optical absorption", "method": {"name": "r²SCAN+rVV10 by independent particles, moved to HSE06's gap, without excitons, local fields, phonons or spin–orbit coupling", "program": "dft", "known_error": "We have no test on magnets, and in our tests on 54 other crystals with direct gaps over 1.2 eV, it missed the refractive index measured below the gap by 3% on average."}, "notes": ["In a magnet one shift for all transitions is crude, and those within an ion's own shell, which colour many such crystals, are missing. Local fields would lower the index and the absorption most for light polarised perpendicular to its chains.", "The onsets share the error of HSE06's gap. In our tests on 44 magnetic insulators of 3d metals, HSE06 missed the measured gap, mostly an edge of absorption, by 0.7 eV on average, and was usually too wide.", "Coordinates of k are in the reciprocal axes of the conventional cell.", "The remaining notes are on the crystal's structure and ground state.", "Without a U, the gap in r²SCAN+rVV10 of a compound with moments on an open d shell can be several times too narrow.", "r²SCAN+rVV10 can choose the wrong magnetic order, or give one to a crystal that really has none."], "caution": "The crystal's structure or ground state is in some doubt; see the notes after the results.", "structure": {"cell": {"a": 7.183, "b": 26.596, "c": 3.701}, "sites": [["Co", "2a", 0, 0, 0], ["C", "4g", 0.0587, 0.1128, 0], ["C", "4g", 0.1478, 0.1589, 0], ["C", "4g", 0.3356, 0.0695, 0], ["C", "4g", 0.3421, 0.1592, 0], ["C", "4g", 0.4375, 0.1135, 0], ["C", "4g", 0.4445, 0.2051, 0], ["N", "4g", 0.1492, 0.0687, 0], ["N", "4g", 0.4663, 0.7587, 0], ["H", "4g", 0.0694, 0.1935, 0], ["H", "4g", 0.0916, 0.8894, 0], ["H", "4g", 0.4052, 0.0334, 0], ["H", "4g", 0.4122, 0.8882, 0], ["Br", "4g", 0.2784, 0.4665, 0]], "relaxed_in": "r²SCAN+rVV10", "starting_structure": "a measured one from the Crystallography Open Database"}, "values": {"refractive_index_at_long_wavelengths": 1.78, "electronic_permittivity": 3.19, "refractive_index_at_589_nm": 1.84, "refractive_index_at_589_nm_by_polarisation": {"along a": 1.89, "along b": 2.0, "along c": 1.62}, "birefringence_at_long_wavelengths": 0.333, "birefringence_at_589_nm": 0.375, "abbe_number": 17, "onset_of_direct_absorption_at_1_per_μm_eV": 3.16, "onset_above_band_gap_eV": 0.52, "onset_of_direct_absorption_at_10_per_μm_eV": 3.28, "direct_absorption_at_589_nm_per_μm": 0, "efficiency_of_an_ideal_solar_cell_0.5_μm_thick_by_direct_absorption_percent": 2.6}, "ground_state": {"method": "r²SCAN+rVV10", "program": "dft", "energy_above_hull_meV_per_atom": 291, "magnetic_order": "ferromagnetic", "kind_of_order_is_decided_in_this_method": false}, "notes_on_the_results": {"notes": ["Every transition is moved up by 1.46 eV, which makes the least direct gap 3.01 eV, as in HSE06. The band gap in HSE06 is 2.64 eV, and without phonons nothing is absorbed between the two.", "The transition across r²SCAN+rVV10's least direct gap, at the zone-boundary point k = (0, 0.5, 0.5), is forbidden or nearly so: its Kane energy 2|p|²/m is under 0.01 eV. The first transition at that point whose mean Kane energy is 1 eV or more lies 1.74 eV higher.", "The polarisations' onsets lie close together: their spread, from where one reaches 1 per μm to where all do, is 0.05 eV.", "Up to 10 eV, the mean ε₂, smoothed by 0.1 eV, has 7 peaks, of which the lowest in energy and the most prominent are 0.68 at 3.3 eV, 4.4 at 6.4 eV, 3.3 at 7.2 eV and 4.2 at 9.9 eV.", "The mean indices, the absorption, its onsets and the efficiency are from n and k averaged over the three principal polarisations, whose permittivities are the eigenvalues of the complex tensor. The electronic permittivity is the mean of those eigenvalues in the static limit, and so needn't be the mean index squared.", "Sunlight (AM1.5G) offers 4.6 mA/cm² above the band gap of 2.64 eV, of which a film 500 nm thick on a mirror, with no reflection at its front, absorbs 1.2 by direct transitions. With only the radiative loss of a perfect absorber with that gap, a film's efficiency would be 2.6%. With so indirect a gap a real film also absorbs with a phonon's help, as silicon does, and could be far more efficient.", "The remaining notes are on the crystal's structure and ground state.", "The magnetic order is undecided, since the lowest states are too close to rank with confidence."]}, "run_times": {"this_property": ["HSE06 single point with band energies (54 atoms, 18 k-points, bands at 6 k-points, spin-polarised): 2.3 min on 32 vCPUs (Intel Xeon).", "r²SCAN+rVV10 single point with independent-particle optics (54 atoms, 100 k-points, 50-point k-mesh for the optics, 274 bands, k·p interpolation between the k-points, spin-polarised): 5.5 min on 16 vCPUs (Intel Xeon).", "r²SCAN+rVV10 single point with independent-particle optics (54 atoms, 100 k-points, 1 k-point for the optics, 85 empty bands, spin-polarised): 3.8 min on 16 vCPUs (Intel Xeon).", "Together these used 3.7 vCPU-hours."]}}